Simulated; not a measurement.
{"formula": "SmPt4In", "space_group": "F-43m", "property": "plasma frequency and Fermi velocity", "method": {"name": "r²SCAN", "program": "Our DFT code and BoltzTraP2 26.3.1", "known_error": "In our tests on 28 metals, its plasma frequencies missed the measured ones by 13% in the median and were mostly too high, most of all in the magnets Fe and FeSn, at 1.7 and 2.6 times the measured."}, "notes": ["BoltzTraP2 interpolated the bands from 72 irreducible k-points. The sums over the Fermi surface are at 300 K, without spin–orbit coupling. The plasma frequency is Drude's, unscreened. All electrons are taken to have one mean free path λ, which isn't calculated. Correlations that make electrons heavier are left out.", "The remaining notes are on the crystal's structure and ground state.", "Sm is calculated as trivalent, with its 4f electrons held in the core, so their moment and levels are left out. Its PAW file is pslibrary's, regenerated with an added f projector that was set by agreement with VASP.", "The ground state's values with spin–orbit coupling are our DFT code's without it, plus the changes that VASP finds in r²SCAN, since our DFT code can't add it with our PAW files that hold 4f electrons in the core."], "values": {"plasma_frequency_eV": 3.58, "rms_fermi_velocity_1e5_m_per_s": 4.02, "resistivity_times_mean_free_path_1e-16_ohm_m2": 16.2}, "structure": {"cell": {"a": 7.623}, "sites": [["Sm", "4a", 0, 0, 0], ["Pt", "16e", 0.6245, 0.6245, 0.6245], ["In", "4c", 0.25, 0.25, 0.25]], "relaxed_in": "r²SCAN", "starting_structure": "a calculated one from the Materials Project"}, "ground_state": {"method": "r²SCAN", "program": "our DFT code", "energy_above_hull_meV_per_atom": 0, "magnetic_order_without_4f_moments": "none"}, "notes_on_the_results": {"notes": ["On their own k-mesh, these sums have 0.56 states per eV and atom at the Fermi level."]}, "run_times": {"this_property": ["Our DFT code, r²SCAN single point with band energies, 3 runs (6 atoms, 432 k-points): from 10 s (bands at 35 k-points) to 30 s (bands at 320 k-points) on 4 vCPUs (AMD EPYC), summing to 52 s.", "BoltzTraP2, band interpolation and Boltzmann transport, 2 runs (6 atoms, 3 bands): 5 s (35 irreducible k-points) and 5 s (72 irreducible k-points) on 4 vCPUs (AMD EPYC).", "Together these used 4.1 vCPU-minutes."]}}